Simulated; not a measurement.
{"formula": "RaZr(PO4)2", "space_group": "C2/m", "property": "relaxed structure and formation energy", "method": {"name": "r²SCAN", "program": "dft", "known_error": "On oxides and halides in our tests, it missed measured formation enthalpies by 0.07 eV per atom and volumes by 1% on average."}, "notes": ["A learned potential took the relaxation's first steps, and DFT finished it. No distortion of lower symmetry was looked for, except any that an order of spins or orbitals brings, so the crystal may be unstable against one.", "The values with spin–orbit coupling rest on a further run, with no atom moved. All the others leave it out.", "The hull is built from a list of measured and predicted phases of these elements, in the same method. Most of those were relaxed by a learned potential and then loosely by DFT, which in a few left the potential's cell as it was.", "In our tests the cohesive energies of 22 transition metals missed by 0.4 eV per atom on average, and a compound carries its elements' errors in proportion.", "A label such as O1 counts that element's sites, in the structure's order.", "The formation energy is relative to bcc Ra, ω-Zr (lower in r²SCAN than its usual form), black P (measured enthalpies usually start from red P or else from white P, which lies higher) and O₂ molecules.", "Nearly all the compounds of Ra from which the hull is built are copies of like elements' compounds, so a missing competing phase is likelier than usual.", "Radium has no stable isotope, so this crystal is radioactive.", "The gap in r²SCAN is typically 20 to 30% too narrow, by our tests."], "caution": "Some of these results are doubtful; see the notes after them.", "values": {"formation_energy_eV_per_atom": -3.067, "energy_above_hull_meV_per_atom": 0, "cohesive_energy_eV_per_atom": 6.12, "band_gap_eV": 4.97, "gap_is_direct": false, "least_direct_gap_eV": 5.03, "density_g_per_cm3": 4.5, "volume_Å3_per_atom": 15.61, "magnetic_order": "none", "formation_energy_with_spin_orbit_eV_per_atom": -3.066, "band_gap_with_spin_orbit_eV": 4.97, "least_direct_gap_with_spin_orbit_eV": 5.03, "dimensions_of_bonding": 3, "is_polar": false, "nearest_neighbours_Å": {"P–O": 1.51, "Zr–O": 2.03, "Ra–O": 2.92}, "neighbours": {"Ra": "10 O (4 at 2.92, 2 at 2.93 and 4 at 3.20 Å)", "Zr": "6 O (2 at 2.03 and 4 at 2.10 Å) [ZrO₆ octahedron, angles 85 to 95°]", "P": "4 O (1 at 1.51, 1 at 1.53 and 2 at 1.55 Å)", "O1": "1 P at 1.53 Å and 1 Zr at 2.03 Å (P–O–Zr 159°)", "O2": "1 P at 1.51 Å and 3 Ra (1 at 2.93 and 2 at 3.20 Å)", "O3": "1 P at 1.55 Å, 1 Zr at 2.10 Å (P–O–Zr 142°) and 1 Ra at 2.92 Å"}, "lowest_mixture_of_other_formulas": [{"formula": "RaZr4(PO4)6", "space_group": "R-3", "share_of_atoms": 0.729, "formation_energy_eV_per_atom": -3.027, "structure_is_by_analogy": true}, {"formula": "Ra3(PO4)2", "space_group": "R-3m", "share_of_atoms": 0.271, "formation_energy_eV_per_atom": -3.074, "structure_is_by_analogy": true}], "energy_above_that_mixture_meV_per_atom": -28}, "structure": {"cell": {"a": 8.705, "b": 5.34, "c": 8.073, "beta": 93.33}, "sites": [["Ra", "2a", 0, 0, 0], ["Zr", "2c", 0, 0, 0.5], ["P", "4i", 0.3611, 0, 0.7171], ["O", "4i", 0.2231, 0, 0.59], ["O", "4i", 0.3166, 0, 0.8955], ["O", "8j", 0.0406, 0.2652, 0.316]], "relaxed_in": "r²SCAN", "before_relaxation": {"source": "a guess, made by putting other elements into another crystal's structure, with its cell estimated from like compounds, by learned potentials and a fit to DFT's volumes", "space_group": "C2/m", "cell": {"a": 8.715, "b": 5.379, "c": 8.036, "beta": 92.81}, "sites": [["Ra", "2a", 0, 0, 0], ["Zr", "2c", 0, 0, 0.5], ["P", "4i", 0.3592, 0, 0.72], ["O", "4i", 0.2193, 0, 0.5966], ["O", "4i", 0.3179, 0, 0.9008], ["O", "8j", 0.0444, 0.2658, 0.3171]]}}, "notes_on_the_results": {"notes": ["Through its 10 O, Ra shares edges with 6 Ra, 2 Zr and 4 P, and corners with 2 P. Through its 6 O, Zr shares edges with 2 Ra, and corners with 6 P. Through its 4 O, P shares edges with 2 Ra, and corners with 1 Ra and 3 Zr.", "Another structure of this formula, one built by analogy with a form of BaZrP₂O₈, in space group P-3m1, lies 4 meV per atom above the crystal, which counts as a tie, and has nearly the same volume.", "The relaxed crystal is itself among the listed phases, one built by analogy with a form of BaZrP₂O₈.", "No moments survive from a start with parallel spins.", "The band gap is indirect, from the zone-boundary point k = (0, 0, 0.5) to Γ. The least direct gap lies at a point near k = (0.07, 0, −0.1). Here k is in the reciprocal axes of the conventional cell."]}, "run_times": {"relaxation_and_ground_state": ["The learned potential PET-MAD, first guess at the structure, which DFT may not use (12 atoms): 15 s on 4 vCPUs (Intel Xeon).", "r²SCAN single point, 3 runs (12 atoms): from 14 s (36 k-points) to 49 s (243 k-points) on 4 vCPUs (Intel Xeon), summing to 1.7 min.", "r²SCAN relaxation (12 atoms, 48 k-points, 10 steps): 74 s on 4 vCPUs (Intel Xeon).", "r²SCAN single point with band energies (12 atoms, 48 k-points, bands at 103 k-points): 14 s on 16 vCPUs (Intel Xeon).", "r²SCAN single point with band energies, 2 runs (12 atoms, 48 k-points): 18 s (bands at 21 k-points) and 19 s (bands at 10 k-points) on 4 vCPUs (Intel Xeon).", "r²SCAN+SOC single point with band energies (12 atoms, 36 k-points, bands at 12 k-points): 37 s on 16 vCPUs (Intel Xeon).", "Together these used 29 vCPU-minutes."]}}